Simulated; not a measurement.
{"film": "amorphous In–Ga–Zn oxide (In:Ga:Zn = 2:1:1)", "defect": "an oxygen vacancy", "method": "Plane-wave PAW DFT in VASP 6.6.1, with the potentials In_d, Ga_d_GW, Zn, O and H, at 450 eV, in a periodic amorphous cell of about 72 metal atoms, made self-consistent at the one k-point (¼, ¼, ¼). Each run begins with a rough one in PBEsol, which in a charged cell gives a BRMIX warning, as it starts from neutral atoms. Every run is a single point at a structure that r²SCAN relaxed in our DFT code, in a cell that a learned potential had quenched. A defect's structure is a minimum from a search about one site. It needn't be the lowest there, nor its charge the stable one. The cell has one defect for about 100 O, and a uniform background cancels any charge. Its O are matched to the perfect film's by the least movement, which also names any vacant site, and a distance from the defect is from the nearest of that site and its H. r²SCAN and LAK are meta-GGAs, and HSE06 is a screened hybrid. A quadrupole coupling, as NMR sees it, is C_Q = eQV_zz/h, where V_zz is the largest principal value in size of the electric field gradient at the nucleus, with the atoms at rest and no spin. η is that tensor's asymmetry, from 0 to 1, and near 1 the sign of C_Q means little. Q is 2.85783 for ²H, −25.58 for ¹⁷O, 772 for ¹¹⁵In, 107 for ⁷¹Ga and 122 for ⁶⁷Zn, in mb (Pyykkö, Mol. Phys. 116, 1328, 2018), the last good to 8%. The cores are frozen, so their polarisation is left out. The atoms described are any H, any hydroxyl's O, the nearest metal to any H on metal and, where electrons are trapped, the nearby metal or pair of metals whose spheres gain most s electrons in r²SCAN. Beside an H, those must also match the metals that hold the electrons in our DFT code. If that leaves no O or no metal, the most changed one is added, which is that within 4 Å whose 1s level the defect moves most, up or down. In, Ga and Zn count as bonded to O within 2.65, 2.35 and 2.5 Å, and to H within 2.45, 2.2 and 2.25, and H to O within 1.3.", "film's_making": "The film is modelled by 8 cubic, periodic and stoichiometric cells of 171 atoms, with no surface and no hydrogen of their own. A learned potential cooled each from a melt, at 10 K/ps from 1,900 to 700 K, at no pressure. r²SCAN relaxed the cells to zero pressure, though a cube keeps a shear stress of about 1 GPa, and aged them: it put a vacancy (neutral, and +2) or a proton at each O, or a hydride beside each metal atom, relaxed, undid that and relaxed again, and kept any form that was over 0.04 eV lower with no O–O or metal–metal bond. A wider search can still find lower ones. A sputtered or ALD film isn't made so, and its structure may differ.", "known_errors": "Against PySCF's r²SCAN with all electrons in 11 small molecules, the gradients at In, Ga and Zn were on average 10 to 12% too small with the usual potentials, and 2 to 4% with semicore ones, which free the next s and p shells. With either they were about 4% too small at O, and 3% too large at H. In four cells of amorphous InGaZnO₄, semicore potentials raised In's by 10%, Ga's by 9% and Zn's by 4%. No value here is corrected for that. In five defects' cells with the usual potentials, a cutoff of 600 eV or four k-points moved an element's in r²SCAN by under 1% on average. No larger cell was tried, and no second code has repeated a film.", "lab_check": "Against seven measured couplings of Zn, Ga and O in crystalline oxides and hydroxides, r²SCAN's median miss was 20%, which misses our bar of 15%, LAK's 20% and HSE06's 18%. r²SCAN's were 20 to 26% too small at three Ga, 43% at the one Zn, and up to 17% too large at three O. With semicore potentials, which we tried afterwards, its median miss was 18%. We found none at In or H, or in a film.", "series": "Quadrupole couplings: oxygen vacancies in amorphous In–Ga–Zn oxide (In:Ga:Zn = 2:1:1)", "cell": {"name": "cell 1, site 144, from a later search", "atoms_with_no_defect": "In36 Ga18 Zn18 O99", "side_Å": 13.07, "film's_density_g/cm³": 6.1}, "charge": "+2", "metals_about_the_vacant_site_in_the_perfect_film": "In2GaZn", "atoms_within_4_Å_of_the_defect_or_described_below,_by_their_numbers_in_this_cell,_xyz_in_Å": "the vacant site: 0.00 0.00 0.00; O 127: -0.79 0.60 -1.27; In 20: 1.11 1.63 -0.83; Ga 47: -2.34 0.58 -0.23; In 17: 0.05 -0.80 -2.56; Zn 68: 1.02 -1.94 1.60; O 101: 1.94 0.02 -2.00; O 141: 1.29 2.37 1.17; O 113: 0.08 -2.52 -1.57; O 121: -0.71 -2.61 1.49; O 165: 0.67 -0.47 2.98; O 115: -2.77 -1.38 -0.39; O 123: 2.53 -1.86 0.38; O 98: -1.74 2.64 0.20; O 117: -3.00 0.65 1.51; In 15: -1.43 -3.15 -0.31; Zn 61: 1.27 1.42 2.91; O 80: 0.32 3.31 -1.76", "nuclei": [{"nucleus": "¹⁷O of atom 127", "is": "the most changed O within 4 Å", "neighbours_(and_how_many_O_each_metal_has)": "Ga at 1.87 Å (5 O), In at 2.08 Å (4 O), In at 2.21 Å (5 O)", "from_the_defect_Å": 1.61, "in_the_perfect_film": "Ga at 1.91 Å (5 O), In at 2.06 Å (5 O), In at 2.09 Å (5 O)", "moved_from_there_Å": 0.98, "in_the_perfect_film_in_r²SCAN": {"C_Q_MHz": 4.45, "η": 0.41}, "C_Q_MHz": {"r²SCAN": 4.81, "LAK": 4.5, "HSE06": 5.03}, "η": {"r²SCAN": 0.55, "LAK": 0.53, "HSE06": 0.56}}, {"nucleus": "⁶⁷Zn of atom 68", "is": "the most changed metal within 4 Å", "neighbours": "O at 1.86, 1.94, 2.05 and 2.12 Å; nearest metal Zn at 2.71 Å", "from_the_defect_Å": 2.72, "in_the_perfect_film": "O at 1.91, 1.95, 1.97 and 2.01 Å; nearest metal Zn at 3.06 Å", "moved_from_there_Å": 0.79, "in_the_perfect_film_in_r²SCAN": {"C_Q_MHz": -8.4, "η": 0.94}, "C_Q_MHz": {"r²SCAN": -26.7, "LAK": -26.9, "HSE06": -27.9}, "η": {"r²SCAN": 0.87, "LAK": 0.89, "HSE06": 0.83}}], "other_atoms_within_4_Å": {"columns": "the atom (and its neighbours), its distance from the defect in Å, C_Q in MHz in the perfect film in r²SCAN, the same here in r²SCAN, LAK and HSE06, and η here in r²SCAN", "rows": ["In 20 (5 O) 2.14 -207 142 139 149 0.60", "Ga 47 (5 O) 2.42 -26.6 -20.4 -20.6 -21.2 0.63", "In 17 (4 O, was 5 O) 2.68 -156 285 282 299 0.48", "O 101 (In3Zn) 2.78 -1.97 1.94 1.86 2.09 0.97", "O 141 (In2GaZn) 2.94 0.53 -1.15 -1.11 -1.26 0.47", "O 113 (In3) 2.97 5.08 4.89 4.41 5.22 0.22", "O 121 (InGaZn) 3.08 5.41 5.02 4.61 5.24 0.10", "O 165 (InZn3) 3.09 -3.31 3.89 3.69 4.03 0.96", "O 115 (In2Ga2) 3.11 3.60 3.36 3.24 3.43 0.58", "O 123 (In2Zn) 3.17 5.93 5.76 5.37 6.05 0.44", "O 98 (In2Ga2) 3.17 2.34 2.74 2.58 2.88 0.80", "O 117 (In2Ga) 3.42 5.16 5.18 4.77 5.45 0.29", "In 15 (5 O) 3.48 -314 -315 -313 -335 0.49", "Zn 61 (4 O) 3.48 -20.1 -19.0 -19.4 -19.7 0.79", "O 80 (InGaZn) 3.76 5.57 4.90 4.55 5.10 0.23"]}, "run_times": ["r²SCAN ground state, with core levels and field gradients, in VASP, 2 runs (170 to 171 atoms): 624 to 657 s each on 16 vCPUs (AMD EPYC, Intel Xeon).", "LAK ground state, with core levels and field gradients, in VASP (170 atoms): 758 s on 16 vCPUs (Intel Xeon).", "HSE06 ground state, with core levels and field gradients, in VASP (170 atoms): 3,561 s on 16 vCPUs (AMD EPYC)."]}